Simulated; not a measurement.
{"material": "amorphous SiO₂/largely crystalline HfO₂ with an oxide layer of 75% Na and 25% Ga", "family": "dipole layers between amorphous silica and largely crystalline hafnia", "design": {"dopant": "Ga", "codopant": "Na", "share": 75}, "added_cations_1e14_per_cm2": {"Ga": 1.81, "Na": 5.44}, "method": "Learned potentials made this structure. NEP89 quenched the two films, and PET-MAD relaxed them, and then, with every mass set to 25 u, melted the middle of the stack at 5000 K, held it at 3200 K for 4.5 ps, cooled it to 1400 K in 9 ps and then to 100 K, and relaxed it. r²SCAN at 500 eV (PAW, Γ point, dipole correction) then relaxed it for up to 12 steps, towards 0.12 eV/Å. Atoms tagged 0 stayed where the potentials put them, and those tagged 2 moved as one body. The undoped stacks' and crystalline oxides' values were calculated beforehand in the DFT code, with the same PAW files. A threshold shift is the vacuum step of a blank, which is the same stack with a layer of HfO₂, less this stack's.", "check_against_measurements": "This method missed its check: for six elements, differences between mean shifts were 0.32 V off, where 0.25 was allowed and predicting no change gives 0.44. That supports a large change's direction, and not its size. The other quantities are unchecked. No measured shift was compared for Ga. No measured shift was compared for Na.", "limits": "There is no silicon channel, gate metal or fixed charge, and the layer was put at the interface by hand. The potentials have no explicit long-range electrostatics. PET-MAD's energies favour large dipoles more than r²SCAN's do, so it probably exaggerates differences between layers. The slab's free faces can set its gap. The melt's height is fixed by an assumed volume for each oxide, which the added thickness mostly repeats.", "note": "This is one small glass. Its step scatters from glass to glass by 0.6 to 1.2 V, depending on the layer, so only the mean of many is a prediction. A state's shares are as the DFT code divides it among the atoms, and another division would give other shares.", "zero_of_the_shifts": "The blank only adds HfO₂ to HfO₂, which should shift nothing, yet its vacuum step lies 0.26 ± 0.05 V from that of the stack with no layer, for an unknown cause. So the zero of these shifts is unsure by about that much, and those from the blank were mostly more negative than the measured ones.", "threshold_shift_of_all_cells_V": {"mean": -1.174, "standard_error": 0.081, "cells": 125, "mean_from_the_stack_with_no_layer": -0.91}, "r2SCAN": {"vacuum_step_hafnia_less_silica_eV": -1.54, "slab_gap_eV": 4.033, "highest_filled_state_shares": {"Si": 0.04, "O": 0.94, "Hf": 0.0, "Na": 0.02, "Ga": 0.0}, "lowest_empty_state_shares": {"Si": 0.0, "O": 0.41, "Hf": 0.59, "Na": 0.0, "Ga": 0.0}, "threshold_shift_V": -0.482, "largest_force_left_eV_per_angstrom": 0.056, "dopants": {"Ga": {"effective_coordination_number": 5.06, "oxygen_bond_angstrom": 1.958, "share_of_its_oxygens_on_Si": 0.3, "share_of_its_oxygens_on_Hf": 0.8}, "Na": {"effective_coordination_number": 3.46, "oxygen_bond_angstrom": 2.346, "share_of_its_oxygens_on_Si": 0.79, "share_of_its_oxygens_on_Hf": 0.36}}, "Si_O_Si_bridges": 39, "oxygens_on_one_Si": 18, "O_O_bonds": 0}, "structure_from_the_learned_potentials": {"cell_angstrom": [10.5, 10.5, 28.0], "elements": "Si O Si O Si O Si Si O O O Si O Si O O O Si O O O O Si O Si O O O O Si O O O O O O Si Si Si Si Si O O O O O Si O O O O O O O O O Si O O O Si Si O O O Si O Si O O Si Si O O Hf Hf O O Hf O Hf O O O O Hf Hf O Hf O Hf O O Hf O O O O O Hf O Hf O O O O Hf O O O O Hf O O Hf O O Hf Hf O O Hf O Hf Hf O Hf O O O Hf O O O Hf O O O O O O Hf Hf O O Na O Na O Na O Na O Na O Ga Ga Na", "tags": "01010000111111011111110110011001001011101000011110000010000101001101001012122112212112211222111221112121111122121111221112221212122122122212122211111111111111", "positions_angstrom": [[3.743, 9.258, 7.202], [5.713, 3.673, 10.487], [0.996, 9.025, 6.361], [3.258, 2.705, 10.907], [5.669, 6.847, 7.368], [3.729, 0.395, 7.416], [1.188, 6.043, 6.041], [9.689, 3.949, 5.81], [8.182, 8.046, 10.407], [3.791, 9.911, 12.272], [7.961, 6.134, 14.531], [8.684, 1.413, 9.271], [1.61, 7.107, 9.804], [1.965, 5.556, 10.195], [6.398, 7.084, 8.793], [0.164, 6.974, 13.186], [5.042, 7.651, 15.57], [7.317, 3.749, 10.915], [0.546, 4.758, 9.808], [8.87, 0.221, 10.351], [0.023, 5.27, 15.307], [2.259, 5.652, 11.768], [3.985, 4.706, 6.163], [8.682, 4.818, 16.909], [9.101, 10.212, 15.403], [5.349, 4.508, 5.237], [6.988, 3.467, 7.071], [8.443, 2.891, 9.976], [1.776, 1.154, 12.288], [10.188, 5.199, 8.476], [9.614, 4.097, 7.437], [9.441, 9.234, 12.387], [8.946, 6.193, 8.76], [3.477, 3.138, 6.401], [0.933, 6.501, 17.518], [4.702, 2.614, 8.483], [4.158, 6.294, 15.697], [0.006, 8.554, 13.378], [4.24, 3.47, 9.843], [4.295, 1.884, 7.098], [8.994, 5.896, 15.663], [2.595, 9.152, 6.053], [4.532, 5.652, 7.413], [8.241, 4.316, 5.105], [0.747, 9.041, 7.971], [3.283, 4.796, 9.533], [2.256, 10.103, 12.004], [6.877, 9.754, 11.904], [1.453, 9.251, 13.174], [8.18, 1.117, 6.066], [0.695, 7.567, 5.694], [9.844, 1.242, 8.076], [0.072, 10.287, 5.872], [0.232, 5.026, 5.224], [1.676, 9.643, 10.505], [2.716, 5.594, 5.638], [6.854, 4.629, 5.919], [5.634, 1.477, 6.286], [7.288, 1.22, 8.477], [3.729, 2.912, 13.458], [9.772, 1.103, 6.424], [8.276, 9.456, 11.26], [5.046, 8.304, 6.866], [3.22, 8.6, 8.595], [7.521, 5.4, 10.704], [7.735, 6.667, 9.705], [6.85, 6.189, 6.429], [1.722, 8.613, 9.254], [0.929, 5.877, 7.652], [10.278, 2.436, 5.626], [2.53, 2.6, 12.381], [7.044, 1.832, 6.981], [5.266, 1.439, 15.52], [3.067, 2.946, 20.883], [5.434, 0.86, 17.428], [1.819, 6.438, 22.469], [5.922, 4.692, 22.893], [7.018, 4.341, 18.749], [2.789, 9.929, 18.724], [0.672, 4.688, 22.895], [1.819, 2.94, 22.469], [4.603, 2.886, 17.488], [8.317, 2.939, 20.883], [7.222, 1.461, 18.147], [7.618, 10.238, 14.933], [9.73, 8.188, 21.365], [7.069, 2.94, 22.47], [6.283, 6.614, 17.946], [3.01, 2.98, 18.77], [0.674, 8.188, 22.889], [4.481, 8.192, 21.365], [5.596, 9.942, 21.079], [4.205, 4.805, 19.218], [3.787, 2.745, 15.438], [1.286, 3.538, 12.942], [0.674, 1.19, 22.892], [8.316, 6.443, 20.882], [9.423, 1.158, 19.346], [1.853, 1.316, 18.525], [1.408, 5.489, 13.532], [3.115, 4.694, 22.841], [8.153, 6.178, 18.539], [0.345, 6.436, 21.079], [1.52, 8.318, 19.102], [4.12, 8.156, 19.195], [9.0, 7.153, 16.802], [8.18, 10.133, 18.779], [6.469, 9.508, 17.983], [0.347, 2.94, 21.079], [3.065, 9.939, 20.881], [9.206, 8.222, 19.116], [9.732, 4.688, 21.366], [2.054, 3.357, 16.699], [3.572, 6.536, 17.196], [0.968, 1.28, 16.577], [1.715, 4.565, 18.946], [8.366, 1.194, 22.841], [1.818, 9.938, 22.466], [0.109, 8.326, 17.545], [4.296, 1.061, 19.217], [2.53, 1.239, 15.394], [9.732, 1.191, 21.365], [5.923, 1.19, 22.894], [7.067, 6.441, 22.468], [8.53, 2.927, 18.705], [3.116, 8.19, 22.84], [2.557, 6.497, 18.881], [3.115, 1.192, 22.834], [4.095, 9.802, 17.172], [8.363, 4.691, 22.838], [4.481, 4.692, 21.366], [9.591, 4.731, 19.202], [8.366, 8.191, 22.841], [8.315, 9.942, 20.884], [0.425, 4.513, 17.319], [5.595, 2.941, 21.081], [3.066, 6.441, 20.882], [5.924, 8.193, 22.892], [10.073, 2.675, 17.375], [0.343, 9.939, 21.079], [4.991, 4.858, 15.886], [4.483, 1.19, 21.363], [7.069, 9.941, 22.47], [5.595, 6.442, 21.078], [2.992, 6.007, 14.616], [9.741, 2.229, 12.932], [10.006, 8.863, 14.928], [3.468, 9.682, 14.759], [1.397, 9.806, 17.051], [6.617, 4.553, 13.898], [9.276, 9.993, 17.08], [5.114, 9.194, 10.696], [7.542, 3.231, 12.398], [6.958, 8.199, 14.196], [10.072, 0.988, 15.12], [5.47, 4.791, 17.831], [5.196, 8.147, 17.539], [6.303, 0.88, 13.352]]}, "structure_after_r2SCAN": {"cell_angstrom": [10.5, 10.5, 28.0], "elements": "Si O Si O Si O Si Si O O O Si O Si O O O Si O O O O Si O Si O O O O Si O O O O O O Si Si Si Si Si O O O O O Si O O O O O O O O O Si O O O Si Si O O O Si O Si O O Si Si O O Hf Hf O O Hf O Hf O O O O Hf Hf O Hf O Hf O O Hf O O O O O Hf O Hf O O O O Hf O O O O Hf O O Hf O O Hf Hf O O Hf O Hf Hf O Hf O O O Hf O O O Hf O O O O O O Hf Hf O O Na O Na O Na O Na O Na O Ga Ga Na", "tags": "01010000111111011111110110011001001011101000011110000010000101001101001012122112212112211222111221112121111122121111221112221212122122122212122211111111111111", "positions_angstrom": [[3.743, 9.258, 7.202], [5.648, 3.662, 10.513], [0.996, 9.025, 6.361], [3.145, 2.615, 10.749], [5.669, 6.847, 7.368], [3.729, 0.395, 7.416], [1.188, 6.043, 6.041], [9.689, 3.949, 5.81], [8.216, 8.019, 10.366], [3.697, 9.795, 12.215], [7.678, 5.919, 14.24], [8.682, 1.428, 9.257], [1.628, 7.064, 9.775], [1.962, 5.511, 10.146], [6.398, 7.084, 8.793], [-0.002, 6.852, 12.887], [4.826, 7.397, 15.28], [7.273, 3.72, 10.888], [0.536, 4.722, 9.789], [8.858, 0.237, 10.337], [-0.267, 5.028, 15.003], [2.26, 5.554, 11.713], [3.985, 4.706, 6.163], [8.385, 4.538, 16.593], [8.871, 9.928, 15.158], [5.349, 4.508, 5.237], [6.988, 3.467, 7.071], [8.428, 2.909, 9.938], [1.666, 1.04, 12.163], [10.188, 5.199, 8.476], [9.614, 4.097, 7.437], [9.338, 9.246, 12.337], [8.946, 6.193, 8.76], [3.477, 3.138, 6.401], [0.73, 6.236, 17.161], [4.702, 2.614, 8.483], [3.925, 6.062, 15.45], [-0.109, 8.411, 13.214], [4.202, 3.444, 9.816], [4.295, 1.884, 7.098], [8.701, 5.632, 15.369], [2.595, 9.152, 6.053], [4.532, 5.652, 7.413], [8.241, 4.316, 5.105], [0.747, 9.041, 7.971], [3.276, 4.773, 9.477], [2.161, 9.993, 11.953], [6.766, 9.716, 11.708], [1.345, 9.112, 13.093], [8.18, 1.117, 6.066], [0.695, 7.567, 5.694], [9.844, 1.242, 8.076], [0.072, 10.287, 5.872], [0.232, 5.026, 5.224], [1.579, 9.578, 10.463], [2.716, 5.594, 5.638], [6.854, 4.629, 5.919], [5.634, 1.477, 6.286], [7.288, 1.22, 8.477], [3.534, 2.864, 13.275], [9.772, 1.103, 6.424], [8.212, 9.448, 11.17], [5.046, 8.304, 6.866], [3.22, 8.6, 8.595], [7.482, 5.371, 10.68], [7.727, 6.643, 9.697], [6.85, 6.189, 6.429], [1.709, 8.564, 9.227], [0.929, 5.877, 7.652], [10.278, 2.436, 5.626], [2.365, 2.505, 12.187], [7.044, 1.832, 6.981], [5.016, 1.181, 15.257], [2.782, 2.668, 20.581], [5.178, 0.588, 17.158], [1.533, 6.16, 22.168], [5.636, 4.414, 22.591], [6.761, 4.061, 18.472], [2.521, 9.659, 18.428], [0.387, 4.411, 22.594], [1.534, 2.662, 22.167], [4.35, 2.622, 17.231], [8.031, 2.661, 20.582], [6.976, 1.174, 17.834], [7.388, 9.927, 14.698], [9.445, 7.91, 21.063], [6.783, 2.662, 22.168], [6.029, 6.347, 17.684], [2.727, 2.725, 18.481], [0.389, 7.911, 22.588], [4.196, 7.914, 21.063], [5.31, 9.664, 20.778], [3.935, 4.54, 18.925], [3.546, 2.504, 15.21], [1.065, 3.404, 12.664], [0.388, 0.912, 22.59], [8.03, 6.165, 20.581], [9.156, 0.885, 19.05], [1.593, 1.055, 18.243], [1.161, 5.323, 13.325], [2.83, 4.416, 22.54], [7.89, 5.914, 18.254], [0.059, 6.159, 20.778], [1.254, 8.04, 18.802], [3.864, 7.903, 18.922], [8.748, 6.864, 16.531], [7.922, 9.849, 18.489], [6.209, 9.236, 17.708], [0.061, 2.662, 20.777], [2.78, 9.662, 20.58], [8.949, 7.939, 18.82], [9.446, 4.41, 21.064], [1.798, 3.111, 16.432], [3.378, 6.336, 16.955], [0.73, 1.022, 16.294], [1.436, 4.309, 18.658], [8.08, 0.916, 22.539], [1.532, 9.661, 22.165], [-0.133, 8.047, 17.23], [4.027, 0.786, 18.925], [2.293, 1.003, 15.116], [9.446, 0.913, 21.064], [5.638, 0.912, 22.593], [6.782, 6.163, 22.166], [8.264, 2.641, 18.39], [2.83, 7.912, 22.538], [2.286, 6.231, 18.587], [2.83, 0.914, 22.533], [3.842, 9.527, 16.886], [8.077, 4.414, 22.536], [4.196, 4.414, 21.064], [9.325, 4.461, 18.884], [8.081, 7.913, 22.54], [8.03, 9.664, 20.582], [0.152, 4.262, 17.022], [5.31, 2.663, 20.779], [2.781, 6.163, 20.581], [5.639, 7.915, 22.59], [9.821, 2.413, 17.074], [0.057, 9.661, 20.778], [4.727, 4.612, 15.64], [4.198, 0.912, 21.062], [6.784, 9.663, 22.169], [5.309, 6.164, 20.776], [2.692, 5.802, 14.459], [9.602, 1.991, 12.719], [9.84, 8.585, 14.77], [3.368, 9.442, 14.564], [1.152, 9.553, 16.774], [6.267, 4.337, 13.725], [9.036, 9.724, 16.823], [4.978, 9.176, 10.554], [7.476, 3.122, 12.34], [6.694, 7.963, 13.867], [9.828, 0.706, 14.848], [5.222, 4.527, 17.567], [4.941, 7.878, 17.272], [6.138, 0.727, 13.214]]}, "run_times": ["melt and quench of 2 cells with the learned potential PET-MAD, 64 runs (158 atoms): 2,685 to 6,241 s each on 4 vCPUs (AMD EPYC, Intel Xeon).", "r²SCAN relaxation, 125 runs (158 atoms): 138 to 780 s each on 16 vCPUs (AMD EPYC, Intel Xeon).", "HSE06 single point, 4 runs (158 atoms): 514 to 1,085 s each on 16 vCPUs (AMD EPYC, Intel Xeon)."]}